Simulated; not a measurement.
{"material": "Fm-3m TaC(100) on R-3m Bi(0001)", "family": "joints between two conductors", "design": {"substrate": "Bi", "film": "TaC", "fit": 1}, "method": "One abrupt interface between two stoichiometric slabs in vacuum, at 0 K, with the film strained to the substrate. Indices are on the axes of each space group's standard setting. Each crystal was relaxed beforehand in r²SCAN+rVV10 in VASP. The learned potential PET-MAD ranked its faces and endings, and with D3 chose the arrangement, and but for magnetic metals and some other magnets set the film's thinning and inner displacements and each slab's far face, which DFT holds as they are. r²SCAN+rVV10 in our DFT code (PAW, 480 eV, dipole correction) relaxed up to 6 Å on each side of the interface, and the same atoms of each slab alone, for up to three pairs of endings. The values are those of the pair with the highest work of separation less the cost of its two cuts, which is the potential's less what the bare slabs gain in DFT.", "check_against_measurements": {"summary": "The works were compared with published values for 30 pairs. The 6 pairs of solid elements, whose values rest on estimated surface energies, were 0.27 J/m² off (root mean square), but the 24 of a metal on a carbide, nitride or boride, mostly measured as liquid drops and then raised by 28% (the median by which the solid metals' calculated surface energies exceed their liquids' measured surface tensions), were 1.3 J/m² too high on average, and their differences hardly beat predicting none (1.15 against 1.26 J/m²). The work functions of 41 faces, nearly all of elements, were 0.31 eV off, and 0.11 eV too low on average. Works between other compounds, and the distance, are unchecked. About a fifth of the library was added after this comparison: most of its magnets, ordered alloys and semimetals, every crystal of over 24 atoms, and those with Pr, Nd or a noble gas.", "properties": {"work of separation": {"bar": "missed, with an error in a change of 1.18 J/m², against a bar of 0.45 and 1.44 for predicting no change", "least_change_taken_as_resolved": "1.45 J/m²"}, "contact potential": {"bar": "missed, with an error in a change of 0.41 eV, against a bar of 0.30 and 0.82 for predicting no change", "least_change_taken_as_resolved": "0.45 eV"}}}, "warnings": ["Nothing tests how far the two crystals would react in time, or whether this interface could be grown. Other faces, endings or oxygen contents can give very different values."], "caution": "Some of these results are doubtful; see the notes after them.", "substrate": {"formula": "Bi", "space_group": "R-3m", "lattice_lengths_A": [4.524, 4.524, 12.052], "face": "(0001)", "cells_in_the_ending": 1, "outer_planes_before_relaxing": "Bi, Bi at 1.6 Å", "bare_work_function_eV": 4.12}, "film": {"formula": "TaC", "space_group": "Fm-3m", "lattice_lengths_A": [4.455, 4.455, 4.455], "face": "(100)", "cells_in_the_ending": 1, "outer_planes_before_relaxing": "TaC, TaC at 2.2 Å", "on_the_relaxed_bare_face": "each element's outermost atom lies at a depth of 0.0 Å for C and 0.2 Å for Ta", "note": "The lattice lengths are the unstrained crystal's, and the bare levels the strained film's.", "bare_work_function_eV": 3.62}, "fit": "9 cells of TaC(100) on 5 of Bi(0001), with [001] along [1-210], in 88.6 Å² and 138 atoms; the film is strained by +1.5% and −2.3% in the plane and +0.3% along its normal", "values": {"work_of_separation_J_per_m2": 0.71, "shortest_distance_across_A": 2.91, "contact_potential_eV": -0.5}, "standard_errors": {}, "definitions": {"work_of_separation_J_per_m2": "The energy to part the interface into two relaxed slabs, with the film still strained.", "shortest_distance_across_A": "The shortest distance between an atom of the substrate and one of the film.", "contact_potential_eV": "The film's work function less the substrate's, on the bare faces that join."}, "search": ["the learned potential PET-MAD, with D3's dispersion, relaxed 32 placings, and has a work of separation of 0.72 J/m² for this one", "Bi ends, before relaxing and in one cell of its face, in Bi, Bi at 1.6 Å", "TaC ends, before relaxing and in one cell of its face, in TaC, TaC at 2.2 Å"], "other_endings": [], "bonding": "shortest distance across 2.91 Å (C–Bi, the film's atom first); contacts within 1.17 times their covalent radii and 0.7 Å of both atoms' shortest: Ta–Bi 4.5 per nm² at 3.10–3.20 Å", "structure": {"cell_A": [[4.524, 0.0, 0.0], [-2.262, 19.588, 0.0], [0.0, 0.0, 38.4]], "symbols": "Bi Bi Bi Bi Bi Bi Bi Bi Bi Bi Bi Bi Bi Bi Bi Bi Bi Bi Bi Bi Bi Bi Bi Bi Bi Bi Bi Bi Bi Bi Ta C Ta C Ta C Ta C Ta C Ta C Ta C Ta C Ta C Ta C Ta C Ta C Ta C Ta C Ta C Ta C Ta C Ta C Ta C Ta C Ta C Ta C Ta C Ta C Ta C Ta C Ta C Ta C Ta C Ta C Ta C Ta C Ta C Ta C Ta C Ta C Ta C Ta C Ta C Ta C Ta C Ta C Ta C Ta C Ta C Ta C Ta C Ta C Ta C Ta C Ta C Ta C Ta C Ta C", "substrate_atoms": 30, "positions_from_the_learned_potential_A": [[-0.01, 2.62, 7.22], [2.25, 3.92, 8.82], [2.26, 1.3, 11.36], [-0.0, 2.61, 12.96], [2.26, 19.58, 15.41], [2.26, 1.27, 17.08], [2.26, 6.53, 7.22], [-0.01, 7.84, 8.82], [-0.0, 5.22, 11.36], [2.26, 6.51, 12.96], [2.26, 3.9, 15.43], [-0.01, 5.28, 16.94], [-0.01, 10.45, 7.22], [2.25, 11.76, 8.82], [2.26, 9.14, 11.36], [-0.0, 10.45, 12.97], [-0.01, 7.81, 15.29], [2.25, 8.93, 17.01], [2.26, 14.37, 7.22], [-0.01, 15.68, 8.82], [-0.0, 13.06, 11.36], [2.26, 14.35, 12.96], [2.26, 11.75, 15.66], [-0.01, 13.27, 17.07], [-0.01, 18.29, 7.22], [4.52, 0.01, 8.82], [2.26, 16.98, 11.36], [-0.0, 18.29, 12.96], [-0.01, 15.7, 15.28], [2.26, 16.91, 16.93], [-0.01, 7.77, 30.96], [-0.01, 5.59, 31.18], [2.24, 7.77, 28.82], [-0.02, 7.77, 28.9], [-0.02, 7.77, 26.65], [-0.02, 9.94, 26.65], [2.24, 7.76, 24.39], [-0.02, 7.76, 24.44], [-0.02, 7.74, 22.22], [2.24, 7.77, 22.16], [2.24, 7.78, 20.06], [-0.02, 7.78, 19.87], [-0.01, 12.12, 30.96], [-0.01, 9.94, 31.18], [2.24, 12.12, 28.82], [-0.02, 12.12, 28.9], [-0.02, 12.12, 26.65], [-0.02, 14.3, 26.65], [2.24, 12.13, 24.4], [-0.02, 12.12, 24.45], [-0.02, 12.13, 22.26], [2.24, 12.13, 22.18], [2.24, 12.12, 20.12], [-0.02, 12.09, 19.93], [2.25, 9.94, 30.96], [2.25, 7.77, 31.18], [-0.02, 9.94, 28.82], [2.24, 9.94, 28.9], [2.24, 9.94, 26.65], [2.24, 12.12, 26.65], [-0.02, 9.94, 24.4], [2.24, 9.95, 24.45], [2.24, 9.94, 22.26], [-0.02, 9.93, 22.18], [-0.02, 9.95, 20.12], [2.24, 9.97, 19.93], [-0.01, 16.47, 30.96], [-0.01, 14.3, 31.18], [2.24, 16.47, 28.82], [-0.02, 16.47, 28.9], [-0.02, 16.47, 26.65], [-0.02, 18.65, 26.65], [2.24, 16.47, 24.38], [-0.02, 16.47, 24.43], [-0.02, 16.46, 22.22], [2.24, 16.48, 22.13], [2.24, 16.48, 20.01], [-0.02, 16.48, 19.86], [2.25, 14.3, 30.96], [2.25, 12.12, 31.18], [-0.02, 14.3, 28.82], [2.24, 14.3, 28.9], [2.24, 14.3, 26.65], [2.24, 16.47, 26.65], [-0.01, 14.3, 24.39], [2.24, 14.3, 24.44], [2.24, 14.32, 22.22], [-0.03, 14.29, 22.15], [-0.02, 14.29, 20.05], [2.24, 14.29, 19.87], [2.25, 1.24, 30.96], [-0.01, 18.65, 31.18], [-0.02, 1.24, 28.82], [2.24, 1.24, 28.9], [2.24, 1.24, 26.65], [2.24, 3.41, 26.65], [-0.02, 1.24, 24.41], [2.24, 1.24, 24.45], [2.24, 1.23, 22.26], [-0.02, 1.24, 22.18], [-0.02, 1.24, 20.12], [2.24, 1.24, 19.92], [2.25, 18.65, 30.96], [2.25, 16.47, 31.18], [-0.02, 18.65, 28.82], [2.24, 18.65, 28.9], [2.24, 18.65, 26.65], [-0.02, 1.24, 26.65], [-0.01, 18.65, 24.4], [2.25, 18.65, 24.44], [2.24, 18.64, 22.24], [-0.03, 18.64, 22.18], [-0.02, 18.65, 20.11], [2.24, 18.67, 19.89], [2.25, 5.59, 30.96], [2.25, 3.41, 31.18], [-0.02, 5.59, 28.82], [2.24, 5.59, 28.9], [2.24, 5.59, 26.65], [2.24, 7.77, 26.65], [-0.02, 5.59, 24.38], [2.24, 5.59, 24.44], [2.24, 5.6, 22.22], [-0.02, 5.59, 22.13], [-0.02, 5.59, 20.02], [2.25, 5.59, 19.87], [-0.01, 3.42, 30.96], [-0.01, 1.24, 31.18], [2.24, 3.41, 28.82], [-0.02, 3.41, 28.9], [-0.02, 3.41, 26.65], [-0.02, 5.59, 26.65], [2.24, 3.42, 24.4], [-0.02, 3.42, 24.44], [-0.02, 3.43, 22.24], [2.24, 3.41, 22.18], [2.24, 3.41, 20.11], [-0.02, 3.4, 19.9]], "relaxed_positions_A": [[-0.01, 2.62, 7.22], [2.25, 3.92, 8.82], [2.26, 1.3, 11.36], [-0.0, 2.63, 12.98], [2.26, 19.62, 15.35], [2.26, 1.26, 17.06], [2.26, 6.53, 7.22], [-0.01, 7.84, 8.82], [-0.0, 5.22, 11.36], [2.26, 6.52, 12.98], [2.25, 3.89, 15.45], [-0.01, 5.3, 16.96], [-0.01, 10.45, 7.22], [2.25, 11.76, 8.82], [2.26, 9.14, 11.36], [-0.0, 10.48, 12.99], [-0.01, 7.82, 15.29], [2.26, 8.9, 17.06], [2.26, 14.37, 7.22], [-0.01, 15.68, 8.82], [-0.0, 13.06, 11.36], [2.26, 14.35, 12.98], [2.24, 11.76, 15.75], [-0.02, 13.35, 17.08], [-0.01, 18.29, 7.22], [4.52, 0.01, 8.82], [2.26, 16.98, 11.36], [-0.0, 18.3, 12.97], [-0.01, 15.76, 15.26], [2.25, 16.98, 16.92], [-0.01, 7.77, 30.98], [-0.02, 5.59, 31.21], [2.24, 7.77, 28.84], [-0.02, 7.77, 28.92], [-0.02, 7.77, 26.67], [-0.02, 9.94, 26.67], [2.24, 7.77, 24.4], [-0.02, 7.77, 24.45], [-0.02, 7.75, 22.23], [2.24, 7.76, 22.17], [2.24, 7.78, 20.05], [-0.02, 7.77, 19.91], [-0.01, 12.12, 30.98], [-0.02, 9.94, 31.21], [2.24, 12.12, 28.84], [-0.02, 12.12, 28.92], [-0.02, 12.12, 26.67], [-0.02, 14.3, 26.67], [2.24, 12.12, 24.41], [-0.02, 12.12, 24.46], [-0.02, 12.13, 22.24], [2.24, 12.12, 22.19], [2.24, 12.11, 20.11], [-0.02, 12.1, 19.95], [2.25, 9.94, 30.98], [2.25, 7.77, 31.21], [-0.02, 9.94, 28.84], [2.24, 9.94, 28.92], [2.24, 9.94, 26.67], [2.24, 12.12, 26.67], [-0.02, 9.94, 24.4], [2.24, 9.95, 24.46], [2.24, 9.93, 22.25], [-0.02, 9.94, 22.18], [-0.02, 9.95, 20.12], [2.24, 9.96, 19.96], [-0.01, 16.47, 30.98], [-0.02, 14.3, 31.21], [2.24, 16.47, 28.84], [-0.02, 16.47, 28.92], [-0.02, 16.47, 26.67], [-0.02, 18.65, 26.67], [2.24, 16.47, 24.4], [-0.02, 16.47, 24.45], [-0.02, 16.46, 22.21], [2.24, 16.47, 22.17], [2.24, 16.48, 20.04], [-0.02, 16.47, 19.91], [2.25, 14.3, 30.98], [2.25, 12.12, 31.21], [-0.02, 14.29, 28.84], [2.24, 14.29, 28.92], [2.24, 14.3, 26.67], [2.24, 16.47, 26.67], [-0.02, 14.29, 24.4], [2.25, 14.3, 24.45], [2.24, 14.32, 22.22], [-0.02, 14.3, 22.18], [-0.02, 14.28, 20.06], [2.24, 14.29, 19.91], [2.25, 1.24, 30.98], [-0.02, 18.65, 31.21], [-0.02, 1.24, 28.84], [2.24, 1.24, 28.92], [2.24, 1.24, 26.67], [2.24, 3.41, 26.67], [-0.02, 1.24, 24.41], [2.24, 1.24, 24.46], [2.24, 1.23, 22.25], [-0.02, 1.24, 22.19], [-0.02, 1.24, 20.11], [2.24, 1.24, 19.97], [2.25, 18.65, 30.98], [2.25, 16.47, 31.21], [-0.02, 18.65, 28.84], [2.24, 18.65, 28.92], [2.24, 18.65, 26.67], [-0.02, 1.24, 26.67], [-0.02, 18.65, 24.4], [2.25, 18.65, 24.46], [2.24, 18.63, 22.24], [-0.02, 18.64, 22.18], [-0.02, 18.66, 20.1], [2.24, 18.66, 19.93], [2.25, 5.59, 30.98], [2.25, 3.41, 31.21], [-0.02, 5.59, 28.84], [2.24, 5.59, 28.92], [2.24, 5.59, 26.67], [2.24, 7.77, 26.67], [-0.02, 5.59, 24.4], [2.24, 5.59, 24.45], [2.24, 5.61, 22.22], [-0.02, 5.59, 22.18], [-0.02, 5.58, 20.04], [2.24, 5.58, 19.91], [-0.01, 3.41, 30.98], [-0.02, 1.24, 31.21], [2.24, 3.41, 28.84], [-0.02, 3.41, 28.92], [-0.02, 3.41, 26.67], [-0.02, 5.59, 26.67], [2.24, 3.41, 24.4], [-0.02, 3.41, 24.46], [-0.02, 3.43, 22.24], [2.24, 3.42, 22.18], [2.24, 3.41, 20.1], [-0.02, 3.4, 19.92]], "largest_force_eV_per_A": 0.04}, "notes_on_the_results": {"warnings": ["Bi has few states at its Fermi level, which its faces, strain or doping can therefore move, and it's calculated without spin–orbit coupling."]}, "run_times": ["structure search with the learned potential PET-MAD and D3 (138 atoms): 246 s on 16 vCPUs (AMD EPYC).", "r²SCAN+rVV10 relaxation of a slab in our DFT code, 3 runs (30 to 138 atoms): 34 to 685 s each on 16 vCPUs (AMD EPYC).", "r²SCAN+rVV10 single point of a slab in our DFT code, 2 runs (108 to 138 atoms): 180 to 394 s each on 60 vCPUs (Intel Xeon).", "r²SCAN+rVV10 single point of a slab in our DFT code (30 atoms): 72 s on 16 vCPUs (AMD EPYC)."]}